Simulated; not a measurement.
{"formula": "W3Ge", "space_group": "Pm-3n", "property": "orbital make-up of the electronic states", "method": {"name": "r²SCAN, with Löwdin's projections of the states", "program": "our DFT code", "known_error": "In our tests on 61 crystals, our DFT code and VASP agreed within 0.05 eV on a centre and 1 point on a share nine times in ten, but another choice of orbitals often changes a share by 10 to 60% of itself, and typically moves a centre by 0.1 eV, or by 0.3 for an early metal's d and 0.7 for a metal's p."}, "notes": ["Our DFT code projects the states on free atoms' orbitals, made orthogonal by Löwdin's method, and our own script averages over energy, so counts and shares are approximate.", "A shell's centre is the mean energy of the middle 80% of its filled states, over all its element's atoms, and its marks are the means around their 10% and 90% points. Its count includes its share of the bonds, so a formally empty shell has one too.", "Energies are from the Fermi level, and states are counted down to −17 eV. A shell may have gaps between its marks, so its centre is a mean and needn't be a level. Weight in a distant band can pull a mark far out, and the centre too.", "Densities of states are of both spins, and are converged to about 5%, except beside narrow peaks and in dips. Those at the Fermi level are averaged over about 0.1 eV, so beside a steep edge they take in its tail.", "The rest of the states lies in shells that aren't named, such as most elements' outer s, or in no orbital, as between the atoms. Most metals' empty p shells aren't projected on, so their neighbours' counts and shares take in part of that weight.", "These states are calculated without spin–orbit coupling, which would split W 5d."], "structure": {"cell": {"a": 4.963}, "sites": [["W", "6c", 0.25, 0, 0.5], ["Ge", "2a", 0, 0, 0]], "relaxed_in": "r²SCAN", "starting_structure": "a calculated one from the Alexandria database"}, "values": {"filled_shells": {"W 5d": {"electrons_per_atom": 5.1, "centre_eV": -3.49, "lower_mark_eV": -6.4, "upper_mark_eV": -1.2}, "Ge 4s": {"electrons_per_atom": 1.2, "centre_eV": -10.95, "lower_mark_eV": -12.0, "upper_mark_eV": -6.6}, "Ge 4p": {"electrons_per_atom": 3.0, "centre_eV": -5.25, "lower_mark_eV": -7.6, "upper_mark_eV": -2.3}}, "states_at_the_fermi_level_per_eV_per_atom": 0.41, "mean_states_per_eV_per_atom_in_ranges_from_the_fermi_level": {"−1.5 to 0 eV": 0.33, "−0.3 to 0 eV": 0.43, "0 to 0.3 eV": 0.43, "0 to 1.5 eV": 0.58}, "shares_at_the_fermi_level_percent": {"W 5d": 88, "Ge 4p": 5, "Ge 4s": 1, "the rest": 6}, "states_at_the_fermi_level_per_eV_per_atom_of_its_element": {"W 5d": 0.48, "Ge 4s": 0.011, "Ge 4p": 0.085}}, "ground_state": {"method": "r²SCAN", "program": "our DFT code", "energy_above_hull_meV_per_atom": 176, "magnetic_order": "none"}, "notes_on_the_results": {"notes": ["Within 1.5 eV of the Fermi level the density of states, per eV and atom and averaged over about 0.1 eV, is highest (0.94) at the upper end of that range. Within 1.5 eV of the Fermi level it is lowest (0.17) at −1.35 eV."]}, "run_times": {"this_property": ["Our DFT code, r²SCAN single point with density of states (8 atoms, 7×7×7 k-mesh, 13×13×13 k-mesh for the density of states): 15 s on 4 vCPUs (AMD EPYC)."]}}